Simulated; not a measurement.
{"formula": "Gd3Y5O12", "space_group": "P1", "property": "Bader charges", "method": {"name": "r²SCAN, with Bader's analysis of the density", "program": "our DFT code", "known_error": "In our tests on over 100 crystals, our DFT code's and VASP's mean charges of an element differed by 0.01 e in the median, and by about 0.3 e at most, in perchlorates, where our DFT code's match a calculation with all the electrons."}, "notes": ["A Bader charge is not an oxidation state: in a salt it's usually smaller, and in an alloy it also counts how the atoms share the space.", "Our own script averages the atoms' charges, and gives any maximum of the density on a bond between two like atoms of a non-metal or metalloid to those atoms.", "The remaining notes are on the crystal's structure and ground state.", "The gap in r²SCAN is typically 20 to 30% too narrow, by our tests.", "r²SCAN can choose the wrong magnetic order, or give one to a crystal that really has none."], "caution": "The crystal's structure or ground state is in some doubt; see the notes after the results.", "structure": {"cell": {"a": 9.242, "b": 9.25, "c": 9.251, "alpha": 109.49, "beta": 109.4, "gamma": 109.46}, "sites": [["Gd", "1a", 0, 0, 0], ["Gd", "1a", 0.0315, 0.7498, 0.2182], ["Gd", "1a", 0.2193, 0.968, 0.6878], ["Gd", "1a", 0.2836, 0.4677, 0.2509], ["Gd", "1a", 0.5017, 0.9365, 0.4358], ["Gd", "1a", 0.7816, 0.4668, 0.7489], ["Y", "1a", 0.0005, 0.4988, 0.5008], ["Y", "1a", 0.2492, 0.219, 0.4696], ["Y", "1a", 0.2513, 0.7161, 0.967], ["Y", "1a", 0.4679, 0.6848, 0.7191], ["Y", "1a", 0.4998, 0.4355, 0.936], ["Y", "1a", 0.5346, 0.2509, 0.2185], ["Y", "1a", 0.7171, 0.9681, 0.1848], ["Y", "1a", 0.7506, 0.2182, 0.9693], ["Y", "1a", 0.7508, 0.7173, 0.4668], ["Y", "1a", 0.9677, 0.1849, 0.7171], ["O", "1a", 0.0135, 0.7483, 0.9559], ["O", "1a", 0.0193, 0.2598, 0.9973], ["O", "1a", 0.0234, 0.4458, 0.7276], ["O", "1a", 0.2085, 0.4463, 0.4598], ["O", "1a", 0.2198, 0.2313, 0.7098], ["O", "1a", 0.2404, 0.6764, 0.1947], ["O", "1a", 0.2615, 0.7568, 0.7401], ["O", "1a", 0.2848, 0.2071, 0.2322], ["O", "1a", 0.2928, 0.993, 0.4801], ["O", "1a", 0.479, 0.9878, 0.2031], ["O", "1a", 0.4826, 0.178, 0.9399], ["O", "1a", 0.4907, 0.6862, 0.9797], ["O", "1a", 0.5144, 0.4899, 0.198], ["O", "1a", 0.5178, 0.4565, 0.6966], ["O", "1a", 0.5252, 0.7288, 0.5132], ["O", "1a", 0.7109, 0.1861, 0.7007], ["O", "1a", 0.7158, 0.9476, 0.9265], ["O", "1a", 0.7397, 0.4783, 0.4969], ["O", "1a", 0.7634, 0.9573, 0.4358], ["O", "1a", 0.7785, 0.4862, 0.0097], ["O", "1a", 0.7939, 0.2497, 0.2393], ["O", "1a", 0.9784, 0.704, 0.4271], ["O", "1a", 0.9795, 0.9812, 0.2416], ["O", "1a", 0.9859, 0.9454, 0.7349]], "relaxed_in": "r²SCAN", "starting_structure": "a calculated one from the Materials Project"}, "values": {"mean_charges_e": {"Gd": 2.12, "Y": 2.21, "O": -1.45}, "mean_basin_volumes_Å3": {"Gd": 15.2, "Y": 13.0, "O": 16.2}}, "ground_state": {"method": "r²SCAN", "program": "our DFT code", "energy_above_hull_meV_per_atom": 1, "magnetic_order": "ferrimagnetic", "kind_of_order_is_decided_in_this_method": false}, "notes_on_the_results": {"notes": ["The remaining notes are on the crystal's structure and ground state.", "The magnetic order is undecided, since the lowest states are too close to rank with confidence.", "The gap depends on the order: in r²SCAN and on the same k-points, another state, with opposed spins and no net moment, has a gap that is 0.06 eV wider."]}, "run_times": {"this_property": ["Our DFT code, r²SCAN single point with Bader charges (40 atoms, 4×4×4 k-mesh, spin-polarised): 2.7 min on 16 vCPUs (AMD EPYC)."]}}